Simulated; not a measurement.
{"formula": "RbFePdF6", "space_group": "P312", "property": "relaxed structure and formation energy", "method": {"name": "r²SCAN+U (U = 2.5 eV on Fe)", "program": "dft", "known_error": "On oxides and halides with a U in our tests, it missed measured formation enthalpies by 0.03 eV per atom and volumes by 1% on average. Its competing phases and elements may have used any of our builds. Put on one zero, their energies agreed within 0.13 meV per atom in nine of ten, but about one magnetic run in fifty ended in another state."}, "notes": ["A learned potential took the relaxation's first steps, and DFT finished it. No distortion of lower symmetry was looked for, except any that an order of spins or orbitals brings, so the crystal may be unstable against one.", "The hull is built from a list of measured and predicted phases of these elements, in the same method. Most of those were relaxed by a learned potential and then loosely by DFT, which in a few left the potential's cell as it was.", "The energies of the metals with a U, and of O₂, F₂ and Cl₂, each have a shift that is fitted to measured formation enthalpies.", "In our tests on fluorides of Cr and Co, the method favoured the metal's higher valence by about 0.2 eV per metal atom, which bears on the energy above the hull.", "The formation energy is relative to bcc Rb, Fe's fitted energy, fcc Pd (ferromagnetic in r²SCAN, unlike the real metal; the moments lower that metal by about 10 meV per Pd atom) and F₂'s fitted energy.", "Our list of phases has no other structure of this formula, so none was compared.", "r²SCAN+U can choose the wrong magnetic order, or give one to a crystal that really has none."], "caution": "Some of these results are doubtful; see the notes after them.", "values": {"formation_energy_eV_per_atom": -2.332, "energy_above_hull_meV_per_atom": 37, "band_gap_eV": 2.37, "gap_is_direct": false, "least_direct_gap_eV": 2.65, "density_g_per_cm3": 3.77, "volume_Å3_per_atom": 17.71, "magnetic_order": "ferrimagnetic", "kind_of_order_is_decided_in_this_method": false, "net_moment_μB_per_formula_unit": 3.0, "dimensions_of_bonding": 3, "is_polar": false, "nearest_neighbours_Å": {"Fe–F": 1.95, "Pd–F": 2.18, "Rb–F": 2.81}, "neighbours": {"Rb": "6 F at 2.81 Å [RbF₆ octahedron, angles 80 to 104°]", "Fe": "6 F at 1.95 Å [FeF₆ octahedron, angles 83 to 94°]", "Pd": "6 F at 2.18 Å [PdF₆ octahedron, angles 73 to 97°]", "F": "1 Fe at 1.95 Å, 1 Pd at 2.18 Å (Fe–F–Pd 102°) and 1 Rb at 2.81 Å"}, "shortest_distances_of_other_pairs_Å": {"Fe–Pd": 3.21}, "lowest_mixture_of_other_formulas": [{"formula": "RbPdF3", "space_group": "Pm-3m", "share_of_atoms": 0.556, "formation_energy_eV_per_atom": -2.155, "structure_is_from": "the Materials Project"}, {"formula": "FeF3", "space_group": "R-3c", "share_of_atoms": 0.444, "formation_energy_eV_per_atom": -2.638, "structure_is_from": "the Materials Project"}], "energy_above_that_mixture_meV_per_atom": 37}, "structure": {"cell": {"a": 5.565, "c": 5.942}, "sites": [["Rb", "1a", 0, 0, 0], ["Fe", "1d", "1/3", "2/3", 0.5], ["Pd", "1f", "2/3", "1/3", 0.5], ["F", "6l", 0.031, 0.3897, 0.6833]], "relaxed_in": "r²SCAN+U (U = 2.5 eV on Fe)", "before_relaxation": {"source": "a calculated one from the Alexandria database", "space_group": "P312", "cell": {"a": 5.615, "c": 6.026}, "sites": [["Rb", "1a", 0, 0, 0], ["Fe", "1d", "1/3", "2/3", 0.5], ["Pd", "1f", "2/3", "1/3", 0.5], ["F", "6l", 0.0325, 0.3899, 0.6853]]}}, "notes_on_the_results": {"notes": ["Through its 6 F, Fe shares edges with 3 Pd. Through its 6 F, Pd shares edges with 3 Fe. That count leaves out Rb.", "The magnetic order is undecided, since the lowest states are too close to rank with confidence.", "Occupations of the d shells' natural orbitals, out of 1 for each spin, with U = 2.5 eV on Fe: Fe, majority 0.99 × 5 and minority 0.21 × 2, 0.08 × 2, 0.07.", "The band gap runs from the top of the valence bands at a point near k = (0, 0, 0.17) in the minority spin to the bottom of the conduction bands at a point near k = (0.66, −0.33, 0.32) in the other. The least direct gap within one spin lies at a point near k = (0.66, −0.33, 0.27). Here k is in the reciprocal axes of the conventional cell.", "The crystal has moments on Pd, which has no U, and in our tests on such compounds the gap in r²SCAN+U was typically a third of HSE06's."]}, "run_times": {"relaxation_and_ground_state": ["The learned potential PET-OMat, first guess at the structure, which DFT may not use (9 atoms): 8 s on 4 vCPUs (AMD EPYC).", "r²SCAN+U single point, 13 runs: from 11 s (9 atoms, 4×4×4 k-mesh, spin-polarised, light settings) to 53 s (9 atoms, 294 k-points, spin-polarised) on 4 vCPUs (Intel Xeon), summing to 5.5 min.", "r²SCAN+U single point, 3 runs (spin-polarised): from 11 s (18 atoms, 147 k-points) to 23 s (36 atoms, 16 k-points, light settings) on 16 vCPUs, summing to 46 s.", "r²SCAN+U relaxation, 2 runs (9 atoms, 4×4×4 k-mesh, spin-polarised): 31 s (5 steps) and 33 s (6 steps) on 4 vCPUs (Intel Xeon).", "r²SCAN+U relaxation (18 atoms, 32 k-points, spin-polarised, 6 steps): 16 s on 16 vCPUs (Intel Xeon).", "r²SCAN+U single point with band energies (9 atoms, 294 k-points, bands at 69 k-points, spin-polarised): 17 s on 16 vCPUs (Intel Xeon).", "r²SCAN+U single point with band energies, 2 runs (9 atoms, 294 k-points, spin-polarised): 41 s (bands at 21 k-points) and 53 s (bands at 27 k-points) on 4 vCPUs (Intel Xeon).", "Together these used 54 vCPU-minutes."]}}